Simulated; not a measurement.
{"formula": "Mo2N", "space_group": "I4_1/amd", "property": "relaxed structure and ground state", "method": {"name": "AM05", "program": "VASP 6.6.1", "in_general": "The crystal is relaxed with density functional theory in VASP, a plane-wave PAW code, using AM05, a GGA functional, with spin. DFT starts from a learned potential's guess (PET-MAD or PET-OMat) where that lies near the starting structure, and from the starting structure too where the guess goes far. A few collinear magnetic orders are tried wherever a moment survives, and the relaxation keeps the starting symmetry unless such an order lowers it. All this is at 0 K, for perfectly ordered crystals, without zero-point energy, spin–orbit coupling, a Hubbard U or long-range dispersion forces. VASP gives the energies, forces and stresses, and our own optimiser moves the atoms and the cell, with the stress corrected for the finite cutoff.", "caveats": ["H₂ and N₂ may have been run in smaller boxes in this functional, which moves their energies by about 4 and 3 meV per atom."]}, "structure": {"origin_choice": 2, "cell": {"a": 4.207, "c": 7.937}, "sites": [["Mo", "8e", 0, 0.25, 0.1355], ["N", "4a", 0, 0.75, 0.125]], "relaxed_in": "AM05", "starting_structure": "a measured one from the Crystallography Open Database", "before_relaxation": {"space_group": "I4_1/amd", "origin_choice": 2, "cell": {"a": 4.2, "c": 8}, "sites": [["Mo", "8e", 0, 0.25, 0.133], ["N", "4a", 0, 0.75, 0.125]]}}, "values": {"volume_Å3_per_atom": 11.71, "density_g_per_cm3": 9.73, "formation_energy_eV_per_atom": -0.357, "band_gap_eV": 0.0, "magnetic_order": "none"}, "measured": ["Measured at an unlisted temperature: a = 4.200 Å and c = 8.000 Å (Monatshefte für Chemie 101, 127, 1970; COD 1541975). The relaxed volume is 0.5% smaller. In the measured cell, the relaxed fractional coordinates put every atom within 0.02 Å of its measured place."], "notes_on_the_results": {"notes": ["Relaxed Mo₂N: space group I4_1/amd, 6 atoms in the primitive cell, 11.71 Å³ per atom, 9.73 g/cm³", "Neighbours: Mo has 3 N (1 at 2.07 and 2 at 2.11 Å) and 12 Mo at 2.78 to 3.01 Å. N has 6 Mo (2 at 2.07 and 4 at 2.11 Å) [NMo₆ octahedron].", "Formation energy: −0.357 eV per atom, from bcc Mo (space group Im-3m) and N₂ molecules.", "Magnetism: no moments. No lower state came from starting with parallel or opposed spins.", "Band gap (AM05): none, so it is a metal. The density of states at the Fermi level, averaged over about 0.1 eV, is 0.74 per eV per atom."]}, "run_times": {"this_calculation": ["VASP, AM05 single point, 12 runs: from 20 s (6 atoms, 75 k-points, spin-polarised, light settings) to 3.5 min (12 atoms, 216 k-points, spin-polarised, light settings) on 16 vCPUs, summing to 12 min.", "The learned potential PET-OMat, finite-difference Hessian to precondition DFT's relaxation, 2 runs (6 atoms): 8 s each on 4 vCPUs (AMD EPYC).", "VASP, AM05 relaxation, 2 runs (6 atoms): 70 s (800 k-points, 3 steps) and 88 s (245 k-points, 5 steps) on 16 vCPUs.", "VASP, AM05 single point with band energies (6 atoms, 600 k-points, bands at 153 k-points): 60 s on 16 vCPUs (AMD EPYC).", "Together these used 4.2 vCPU-hours."]}}